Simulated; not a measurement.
{"formula": "Ir3Pt", "space_group": "P4/mmm", "property": "plasma frequency and Fermi velocity", "method": {"name": "r²SCAN", "program": "The DFT code and BoltzTraP2 26.3.1", "known_error": "In our tests on 28 metals, its plasma frequencies missed the measured ones by 13% in the median and were mostly too high, most of all in the magnets Fe and FeSn, at 1.7 and 2.6 times the measured."}, "notes": ["BoltzTraP2 interpolated the bands from 2052 irreducible k-points. The sums over the Fermi surface are at 300 K, without spin–orbit coupling. The plasma frequency is Drude's, unscreened. All electrons are taken to have one mean free path λ, which isn't calculated. Correlations that make electrons heavier are left out."], "values": {"plasma_frequency_eV": 8.04, "rms_fermi_velocity_1e5_m_per_s": 5.93, "resistivity_times_mean_free_path_1e-16_ohm_m2": 4.84, "lowest_plasma_frequency_eV": 7.21, "highest_plasma_frequency_eV": 8.43, "resistivity_times_mean_free_path_along_best_axis_1e-16_ohm_m2": 4.32, "resistivity_times_mean_free_path_along_worst_axis_1e-16_ohm_m2": 6.37}, "structure": {"cell": {"a": 2.73, "c": 7.77}, "sites": [["Ir", "1a", 0, 0, 0], ["Ir", "2h", 0.5, 0.5, 0.2412], ["Pt", "1b", 0, 0, 0.5]], "relaxed_in": "r²SCAN", "starting_structure": "a calculated one from the Alexandria database"}, "ground_state": {"method": "r²SCAN", "program": "dft", "energy_above_hull_meV_per_atom": 40, "magnetic_order": "none"}, "notes_on_the_results": {"notes": ["The plasma frequency is 8.43 eV in the ab plane and 7.21 along c, with a root mean square of 8.04. On their own k-mesh, these sums have 1.02 states per eV and atom at the Fermi level.", "The resistivity times λ is 4.32 × 10⁻¹⁶ Ω m² in the ab plane and 6.37 along c, with a harmonic mean of 4.84."]}, "run_times": {"this_property": ["r²SCAN single point with band energies, 6 runs (4 atoms, 726 k-points): from 13 s (bands at 315 k-points) to 16 s (bands at 320 k-points) on 4 vCPUs, summing to 90 s.", "r²SCAN single point with band energies, 2 runs (4 atoms, 726 k-points, bands at 1,026 k-points): 7 s each on 16 vCPUs (AMD EPYC).", "BoltzTraP2, band interpolation and Boltzmann transport, 4 runs (4 atoms, 11 bands): from 18 s (315 irreducible k-points) to 48 s (2,052 irreducible k-points) on 4 vCPUs (AMD EPYC), summing to 1.9 min.", "Together these used 17 vCPU-minutes."]}}